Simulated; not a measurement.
{"formula": "CoSO4", "space_group": "Cmcm", "property": "relaxed structure and formation energy", "method": {"name": "r²SCAN+U (U = 2.3 eV on Co)", "program": "dft", "known_error": "On oxides and halides with a U in our tests, it missed measured formation enthalpies by 0.03 eV per atom and volumes by 1% on average. Its competing phases and elements may have used any of our builds. Put on one zero, their energies agreed within 0.13 meV per atom in nine of ten, but about one magnetic run in fifty ended in another state."}, "notes": ["A learned potential took the relaxation's first steps, and DFT finished it. No distortion of lower symmetry was looked for, except any that an order of spins or orbitals brings, so the crystal may be unstable against one.", "The hull is built from a list of measured and predicted phases of these elements, in the same method. Most of those were relaxed by a learned potential and then loosely by DFT, which in a few left the potential's cell as it was.", "The energies of the metals with a U, and of O₂, F₂ and Cl₂, each have a shift that is fitted to measured formation enthalpies.", "A label such as O1 counts that element's sites, in the structure's order.", "The formation energy is relative to Co's fitted energy, orthorhombic S₈ and O₂'s fitted energy.", "Its gap is called direct or indirect in the zone of the magnetic cell, which is twice as large as the crystal's primitive cell and folds its bands.", "In our tests on oxides, the gap in r²SCAN with a U missed measured ones by 0.5 eV on average, and was about as often too wide as too narrow.", "r²SCAN+U can choose the wrong magnetic order, or give one to a crystal that really has none."], "caution": "Some of these results are doubtful; see the notes after them.", "structure": {"cell": {"a": 5.19, "b": 7.905, "c": 6.536}, "sites": [["Co", "4a", 0, 0, 0], ["S", "4c", 0, 0.3508, 0.25], ["O", "8f", 0, 0.2503, 0.0624], ["O", "8g", 0.2348, 0.4616, 0.25]], "relaxed_in": "r²SCAN+U (U = 2.3 eV on Co)", "before_relaxation": {"source": "a calculated one from the Materials Project", "space_group": "Cmcm", "cell": {"a": 5.179, "b": 7.851, "c": 6.496}, "sites": [["Co", "4a", 0, 0, 0], ["S", "4c", 0, 0.3501, 0.25], ["O", "8f", 0, 0.2489, 0.0619], ["O", "8g", 0.235, 0.461, 0.25]]}}, "values": {"formation_energy_eV_per_atom": -1.553, "energy_above_hull_meV_per_atom": 0, "band_gap_eV": 3.64, "gap_is_direct": true, "least_direct_gap_eV": 3.64, "density_g_per_cm3": 3.84, "volume_Å3_per_atom": 11.17, "magnetic_order": "antiferromagnetic", "kind_of_order_is_decided_in_this_method": true, "net_moment_μB_per_formula_unit": 0.0, "dimensions_of_bonding": 3, "is_polar": false, "nearest_neighbours_Å": {"S–O": 1.46, "Co–O": 2.02}, "neighbours": {"Co": "6 O (2 at 2.02 and 4 at 2.16 Å) [CoO₆ octahedron, angles 79 to 101°]", "S": "4 O (2 at 1.46 and 2 at 1.50 Å)", "O1": "1 S at 1.46 Å and 1 Co at 2.02 Å (S–O–Co 135°)", "O2": "1 S at 1.50 Å and 2 Co at 2.16 Å"}, "shortest_distances_of_other_pairs_Å": {"Co–Co": 3.27}, "lowest_mixture_of_other_formulas": [{"formula": "CoS2O7", "space_group": "P-1", "share_of_atoms": 0.833, "formation_energy_eV_per_atom": -1.473, "structure_is_from": "our own calculations"}, {"formula": "CoO", "space_group": "P6_3mc", "share_of_atoms": 0.167, "formation_energy_eV_per_atom": -1.233, "structure_is_from": "the Materials Project"}], "energy_above_that_mixture_meV_per_atom": -121}, "measured": ["The measured enthalpy of formation is −1.534 eV per atom, at 298 K, taken here to be of the form with space group Cmcm (assessed by DeKock, Bureau of Mines Information Circular 8910, 1982).", "The measured magnetic order is antiferromagnetic, by neutron diffraction (quoted by Uryû, Journal of the Physical Society of Japan, 1963).", "The measured heat capacity is 17.26 J/(K·mol of atoms), at 298 K, by adiabatic calorimetry (Bell and Beyer, Journal of Chemical and Engineering Data, 1986).", "The measured standard entropy is 18.44 J/(K·mol of atoms), at 298 K, by adiabatic calorimetry (Bell and Beyer, Journal of Chemical and Engineering Data, 1986).", "A measured enthalpy of formation is usually for about 298 K, and from the elements in their standard states. It includes zero-point motion and the heat that the compound and its elements take up from 0 K, which a calculated formation energy leaves out.", "A real order can be non-collinear, or repeat over a longer distance than any of the few arrangements that are calculated.", "Measured: density 3.86 g/cm³ (α, 298 K, crystallographic).", "Measured: formation enthalpy -888 kJ/mol (powder, 298.15 K, calorimetry).", "Measured: formation enthalpy -1.5344 eV/atom (α, 298.15 K, solution calorimetry).", "Measured on CoSO4 (Pnma): volume 11.45 Å³/atom (diffraction)."], "notes_on_the_results": {"notes": ["Through its 6 O, Co shares edges with 2 Co, and corners with 6 S. Through its 4 O, S shares corners with 6 Co.", "The CoO in the mixture lies 4 meV per atom below its usual form, which is in space group Fm-3m (COD 1533087).", "Another structure of this formula, a measured one (COD 1528825) in space group Pnma, is level with the crystal, and its volume is about 2% larger.", "The relaxed crystal is itself among the listed phases, one from the Materials Project, and the Materials Project or the COD lists a sample in its space group.", "Occupations of the d shells' natural orbitals, out of 1 for each spin, with U = 2.3 eV on Co: Co, majority 1.00 × 3, 0.99 × 2 and minority 1.00, 0.99, 0.10, 0.08, 0.04.", "The electrons with a U may settle in several states, and this is the lowest that a search found in this cell."]}, "run_times": {"relaxation_and_ground_state": ["r²SCAN+U single point, 18 runs: from 7 s (12 atoms, 72 k-points, spin-polarised) to 24 s (24 atoms, 45 k-points, spin-polarised, light settings) on 4 vCPUs (AMD EPYC), summing to 4.0 min.", "r²SCAN+U single point, 4 runs (24 atoms, spin-polarised): from 11 s (64 k-points, light settings) to 15 s (54 k-points, light settings) on 16 vCPUs (AMD EPYC), summing to 49 s.", "r²SCAN+U search for the lowest filling of the orbitals, 2 runs (spin-polarised, light settings): 12 s (24 atoms, 12 k-points) and 52 s (12 atoms, 3×3×3 k-mesh) on 4 vCPUs (AMD EPYC).", "r²SCAN+U relaxation (12 atoms, 72 k-points, spin-polarised, 6 steps): 8 s on 16 vCPUs (AMD EPYC).", "r²SCAN+U single point with band energies, 2 runs (24 atoms, 144 k-points, spin-polarised): 17 s (bands at 26 k-points) and 21 s (bands at 72 k-points) on 16 vCPUs (AMD EPYC).", "Together these used 46 vCPU-minutes."]}}